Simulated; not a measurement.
{"step": "Si–O + H₂O → Si–OH + H–O", "site": "one of the stack's own Si–O bonds", "place": "0.0 Å into the Si from interface 1, the upper (001) face of Si under Al₂O₃", "stack": "Al₂O₃ on Si(001)", "series": ["the reactions of one bond (at Si102–O107, one of the stack's own Si–O bonds) in a stack of Al₂O₃ on Si(001), by the reagent", "the step X–Y + H₂O → X–OH + H–Y (X and Y are the bond's own atoms), at the bonds of one interface in a stack of Al₂O₃ on Si(001), at interface 1, the upper (001) face of Si under Al₂O₃"], "model": "The clean cell has 255 atoms and is 10.9 × 10.9 Å in the plane. It repeats 17 Å of Si and 15 Å of amorphous Al₂O₃, with no vacuum. The cell is a periodic stack of 17 Å of Si(001), at its own r²SCAN lattice in the plane, and 15 Å of amorphous Al₂O₃, of about 3.2 g/cm³. The channel's two faces have 24 Si–O and 4 Si–H bonds, and 2 Si–Si between their own atoms. The film has just enough oxygen to close every shell. The learned potentials NEP89 and PET-MAD melted the film and cooled it over about 110 ps, with restraints that kept the faces' chosen bonds, the layers and a small dipole, and kept it from crystallising. It was chosen from several such quenches for a clean gap and a weak field in the channel, in r²SCAN. r²SCAN made and undid 12 defects in it, to let it settle, and relaxed its atoms and its period. A real interface has many local structures, and this is only one model. The disorder of so small a cell leaves a built-in field of about 0.7 V/nm in the film, in HSE06, which shifts its levels with depth.", "method": "Plane-wave PAW DFT in our DFT code, with waves that fade out about a cutoff of 510 eV and end at 561, the one k-point (¼, ¼, ¼) and 0.01 eV of Gaussian smearing. A model of springs sketched routes for this step, with its possible partners and the sides from which they meet. PET-MAD and another learned potential followed those, and proposed 3 routes. The meta-GGA r²SCAN took a single point at each one's top, and relaxed the ends of each, with all atoms free in a fixed lattice. It ran a climbing-image nudged elastic band of five inner images on 2 of them, and the one with about the lowest top is given, with a preference for the named bonds and for low ends. The screened hybrid HSE06 then relaxed that route's ends and band again. The values in the double range-separated hybrid HISS are single points on HSE06's structures. The values in r²SCAN+rVV10 and the GGA RPBE are single points on r²SCAN's structures. The periodic images of each stage's fitted dipole are removed by this study's own model of layered dielectrics. Every functional's start, top and end were solved with a search for lower electronic states. This is one step at one site of one model, and another mechanism can be lower. The energies have no vibrations, tunnelling or temperature.", "known_errors": "Against 10 measured activation energies of H₂'s reaction with dangling bonds and of the H's loss, with zero-point terms, HSE06 was 0.35 eV off on average (16% of their size). That missed our marks, but beat predicting no change between like cases. The others' mean misses were: HISS 0.36 eV (17%), r²SCAN 0.39 eV (18%). At the Si and Ge of a channel, its barriers counted from H₂ in the gas were on average 0.33 eV too low (21%), and its energies to free an H atom 0.48 eV too high (18%). Some of the measured barriers count from H₂ dissolved in the oxide, which could move that first error by 0.1 eV (6%) either way. Those are all in Si, SiGe, SiC or SiO₂, and no other material's, passivant's or step's energy was checked. In 162 cases drawn at random, a wider search from another seed found a top over 0.1 eV lower in r²SCAN for 11, by up to 1.05 eV (65% of its barrier). In 124 cases, VASP's r²SCAN barrier on the same structures differed by 0.01 eV on average (0.9%).", "notes": ["In HSE06 and r²SCAN the step between the relaxed ends differs from its name, as Si101–O256 also forms."], "conventions": "The reaction energy is the end's less the start's. Each is this route's own local minimum, with the reactants or the products side by side, and their lowest form can lie well under it. Atoms keep their numbers in the clean stack, but for added ones and the site's own H, which follow those, and z runs across the layers. Each near atom is given in one periodic image, so a bond may cross the cell's edge. An IAO charge is an atom's charge in our DFT code's intrinsic atomic orbitals.", "bonds_in_HSE06": {"broken": ["Si102–O107", "Al132–O186", "O256–H258"], "formed": ["Si101–O256", "Si102–O256", "O107–H258"]}, "barrier_eV": {"HSE06": 2.15, "HISS": 2.28, "r²SCAN": 2.14, "r²SCAN+rVV10": 2.13, "RPBE": 2.08}, "reverse_barrier_eV": {"HSE06": 0.94, "HISS": 1.01, "r²SCAN": 0.88, "r²SCAN+rVV10": 0.86, "RPBE": 0.76}, "reaction_energy_eV": {"HSE06": 1.21, "HISS": 1.27, "r²SCAN": 1.26, "r²SCAN+rVV10": 1.27, "RPBE": 1.32}, "eV over the neutral site alone and H₂O in the gas": {"start": {"HSE06": -0.03, "HISS": -0.13, "r²SCAN": -0.27, "r²SCAN+rVV10": -0.5, "RPBE": 0.51}, "top": {"HSE06": 2.12, "HISS": 2.15, "r²SCAN": 1.87, "r²SCAN+rVV10": 1.63, "RPBE": 2.59}, "end": {"HSE06": 1.18, "HISS": 1.13, "r²SCAN": 0.99, "r²SCAN+rVV10": 0.77, "RPBE": 1.84}}, "agreement_of_the_functionals": {"spread_of_the_barrier": "0.20 eV, or 9% of HSE06's barrier", "all_give_the_reaction_energy_one_sign": true}, "paths": {"HSE06": {"distance_along_it_angstrom": [0.0, 1.7, 2.9, 4.55, 6.59, 8.3, 9.78], "uncorrected_energy_eV": [0.0, 0.15, 0.33, 1.78, 2.16, 1.51, 1.21], "lengths_angstrom": {"Si101–O256": [2.81, 2.77, 2.91, 3.05, 2.88, 1.94, 1.84], "Si102–O107": [1.73, 1.73, 1.75, 2.58, 3.1, 2.89, 2.79], "Si102–O256": [3.27, 3.19, 2.73, 1.97, 1.71, 1.8, 1.8], "O107–H258": [3.15, 2.64, 2.31, 1.59, 0.98, 0.96, 0.98], "Al132–O186": [2.09, 2.3, 2.43, 2.46, 2.45, 2.42, 2.43], "O256–H258": [0.98, 0.97, 0.96, 0.98, 1.63, 2.79, 3.18]}}, "r²SCAN": {"distance_along_it_angstrom": [0.0, 1.97, 2.81, 3.92, 6.0, 8.25, 10.81], "uncorrected_energy_eV": [0.0, 0.17, 0.14, 0.15, 1.63, 2.15, 1.26], "lengths_angstrom": {"Si101–O256": [2.8, 2.87, 2.74, 2.92, 3.05, 2.92, 1.86], "Si102–O107": [1.73, 1.74, 1.74, 1.74, 2.42, 3.1, 2.79], "Si102–O256": [3.26, 3.2, 3.18, 3.21, 2.03, 1.72, 1.8], "O107–H258": [3.13, 2.56, 2.69, 2.63, 1.72, 0.98, 0.98], "Al132–O186": [2.11, 2.38, 2.36, 2.38, 2.5, 2.49, 2.5], "O256–H258": [0.98, 0.97, 0.97, 0.96, 0.97, 1.64, 3.19]}}}, "hydrogen's_vibrations_in_r²SCAN": {"moving_atoms_with_all_others_held": ["H258"], "harmonic_modes_per_cm": {"start": [627, 1293, 3303], "top": ["371i", 1045, 3302], "end": [738, 1122, 3226]}, "zero_point_energy_to_add_eV": {"barrier": {"H": -0.054, "D": -0.038}, "reverse_barrier": {"H": -0.046, "D": -0.032}, "reaction_energy": {"H": -0.008, "D": -0.006}}}, "rates": {"about": "Estimates as (kT/h) exp(−barrier/kT), with any zero-point term above, and with no entropy or tunnelling. They are for atoms that already lie as at that end, so the supply of a reactant isn't in them. A barrier under 0.15 eV has none, nor has a path with no top between its ends, or an end that is held or that lies over a dip. The isotope ratio is from the harmonic partition functions of the modes above. An error of 0.1 eV is a factor of 18 at 125 °C, and of 6 at 400 °C.", "forward at 125 °C": {"log10_per_second": {"HSE06": -13.6, "HISS": -15.3, "r²SCAN": -13.5, "r²SCAN+rVV10": -13.4, "RPBE": -12.7}, "spread_in_decades": 2.6, "rate_over_that_with_D_for_every_moving_H": 1.7}, "forward at 400 °C": {"log10_per_second": {"HSE06": -2.5, "HISS": -3.5, "r²SCAN": -2.5, "r²SCAN+rVV10": -2.4, "RPBE": -2.0}, "spread_in_decades": 1.5, "rate_over_that_with_D_for_every_moving_H": 1.5}, "reverse at 125 °C": {"log10_per_second": {"HSE06": 1.6, "HISS": 0.7, "r²SCAN": 2.4, "r²SCAN+rVV10": 2.6, "RPBE": 3.9}, "spread_in_decades": 3.2, "rate_over_that_with_D_for_every_moving_H": 1.6}, "reverse at 400 °C": {"log10_per_second": {"HSE06": 6.5, "HISS": 5.9, "r²SCAN": 6.9, "r²SCAN+rVV10": 7.1, "RPBE": 7.8}, "spread_in_decades": 1.9, "rate_over_that_with_D_for_every_moving_H": 1.5}}, "electrons_in_HSE06": {"gap of Si, eV": 1.13, "start": {"iao_charges": {"O256": -0.78, "H257": 0.37, "H258": 0.38, "Si102": 1.06, "O107": -0.85}}, "top": {"iao_charges": {"O256": -0.82, "H257": 0.4, "H258": 0.37, "Si102": 1.01, "O107": -0.76}}, "end": {"iao_charges": {"O256": -0.73, "H257": 0.42, "H258": 0.39, "Si102": 1.01, "O107": -0.79}}}, "ends_in_HSE06": {"start": [{"atom": "O256", "bonds_angstrom": {"H257": 0.967, "H258": 0.977}, "bond_angles_degrees": [103.6]}, {"atom": "H257", "bonds_angstrom": {"O256": 0.967}}, {"atom": "H258", "bonds_angstrom": {"O256": 0.977}}, {"atom": "Si102", "bonds_angstrom": {"O113": 1.597, "O107": 1.728, "Si93": 2.389, "Si94": 2.416}, "bond_angles_degrees": [99.5, 100.4, 100.7, 113.6, 115.1, 126.8]}, {"atom": "O107", "bonds_angstrom": {"Si101": 1.716, "Si102": 1.728, "Al202": 1.95}, "bond_angles_degrees": [97.0, 116.5, 141.8]}], "end": [{"atom": "O256", "bonds_angstrom": {"H257": 0.966, "Si102": 1.797, "Si101": 1.843}, "bond_angles_degrees": [111.5, 115.0, 133.0]}, {"atom": "H257", "bonds_angstrom": {"O256": 0.966}}, {"atom": "H258", "bonds_angstrom": {"O107": 0.982}}, {"atom": "Si102", "bonds_angstrom": {"O113": 1.591, "O256": 1.797, "Si93": 2.364, "Si94": 2.437}, "bond_angles_degrees": [86.4, 100.7, 101.6, 113.1, 121.2, 128.3]}, {"atom": "O107", "bonds_angstrom": {"H258": 0.982, "Si101": 1.798, "Al202": 1.837}, "bond_angles_degrees": [100.4, 106.9, 120.8]}]}, "near_atoms_in_HSE06_angstrom": {"start": {"H258": [-2.01, 2.36, 1.11], "O107": [-0.14, 0.02, 0.14], "O256": [-2.37, 1.75, 0.44], "H257": [-3.26, 1.56, 0.76], "Si102": [0.8, 1.4, -0.32], "Si101": [-1.56, -0.84, -0.28], "Al202": [-0.12, -0.44, 2.03], "O113": [1.16, 2.01, 1.11], "Si94": [2.32, 0.34, -1.87], "O112": [-1.93, -0.98, 1.37], "O245": [1.63, -0.72, 2.25], "O183": [-0.56, 0.98, 2.94], "Si95": [-0.4, -2.49, -1.66], "Si90": [-3.08, 0.15, -1.82], "O234": [-0.23, -2.05, 2.97], "Al161": [0.55, 2.42, 2.79], "Si93": [-0.36, 2.89, -1.79], "Si85": [-1.72, 1.55, -3.19], "O115": [1.38, -3.42, 1.01], "H108": [3.87, -1.01, 0.45], "Al249": [1.5, -2.58, 2.57], "Si104": [0.84, -4.05, -0.37], "H114": [-2.25, 4.27, 0.45], "O233": [-1.82, 3.4, 2.48], "Si103": [-1.45, 4.65, -0.72], "Si98": [-5.06, 0.94, -0.86], "O109": [-5.01, 1.03, 0.82], "O230": [-4.26, -0.25, 3.11], "Al170": [-0.91, 4.81, 2.71], "Al219": [-3.3, 3.12, 3.29], "O238": [-4.69, 3.31, 2.27], "O186": [5.25, 1.8, 5.01], "Al132": [4.15, 0.45, 6.16]}, "top, those over 0.1 Å from the start": {"H258": [0.0, 0.0, 0.0], "O107": [-0.13, -0.88, 0.39], "O256": [-0.77, 1.43, -0.08], "H257": [-1.07, 1.59, 0.83], "Si102": [0.83, 1.96, -0.37], "Si101": [-1.77, -1.27, -0.14], "Al202": [-0.13, -0.61, 2.22], "O113": [1.36, 2.14, 1.12], "Si94": [2.21, 0.42, -1.8], "O112": [-2.28, -1.08, 1.43], "O245": [1.61, -0.81, 2.43], "O183": [-0.54, 0.97, 2.83], "Si95": [-0.48, -2.65, -1.7], "Si90": [-3.0, 0.14, -1.72], "O234": [-0.28, -2.22, 2.98], "Si93": [-0.22, 3.18, -2.07], "Al249": [1.5, -2.71, 2.61], "H114": [-2.17, 3.94, 0.27], "O230": [-4.38, -0.3, 3.22], "O238": [-4.79, 3.31, 2.33], "O186": [5.17, 1.96, 4.88], "Al132": [4.04, 0.34, 6.33]}, "end, those over 0.1 Å from the start": {"H258": [0.73, -1.78, 0.43], "O107": [0.22, -0.93, 0.46], "O256": [-0.87, 0.91, -0.19], "H257": [-1.57, 1.58, -0.19], "Si102": [0.75, 1.66, -0.42], "Si101": [-1.45, -0.84, -0.18], "Al202": [-0.09, -0.57, 2.24], "Si94": [2.21, 0.36, -1.87], "O112": [-1.99, -0.86, 1.43], "O245": [1.66, -0.81, 2.52], "Si95": [-0.47, -2.5, -1.74], "O234": [-0.23, -2.18, 3.03], "Si93": [-0.29, 3.07, -2.0], "O115": [1.33, -3.32, 0.96], "Al249": [1.52, -2.69, 2.67], "H114": [-2.2, 3.98, 0.32], "O186": [5.21, 1.94, 4.87], "Al132": [4.08, 0.34, 6.32]}}, "other_routes_in_r²SCAN": ["Its top lies 0.09 eV over the given one's, and in it O256–H258 doesn't change as named."], "run_times": ["r²SCAN relaxation in our DFT code (255 atoms): 63 s on 16 vCPUs (AMD EPYC).", "r²SCAN single point with a search for lower states in our DFT code (255 atoms): 123 s on 16 vCPUs (AMD EPYC).", "sketches of the reaction's routes from a model of springs: 3 s on 2 vCPUs (AMD EPYC).", "searches for saddles and their ends with a learned potential, and not DFT (258 atoms): 14 s on one shared H100.", "r²SCAN single point in our DFT code, 3 runs (258 atoms): 50 to 55 s each on 16 vCPUs (AMD EPYC 9755, Intel Xeon 6975P-C).", "r²SCAN relaxation of a reaction's end in our DFT code, 4 runs (258 atoms): 155 to 386 s each on 16 vCPUs (Intel Xeon).", "search of the reaction's routes with the learned potential PET-MAD (258 atoms): 989 s on 16 vCPUs (Intel Xeon).", "r²SCAN relaxation of a reaction's end in our DFT code, 2 runs (258 atoms): 11 to 12 s each on one H100.", "r²SCAN elastic band in our DFT code, 2 runs (258 atoms): 52 to 62 s each on one H100.", "r²SCAN single point with a search for lower states in our DFT code, 3 runs (258 atoms): 11 to 12 s each on one H100.", "HSE06 relaxation in our DFT code (255 atoms): 289 s on 16 vCPUs (AMD EPYC).", "HSE06 single point with a search for lower states in our DFT code (255 atoms): 433 s on 32 vCPUs (AMD EPYC).", "HSE06 relaxation of a reaction's end in our DFT code, 2 runs (258 atoms): 15 to 16 s each on one H100.", "HSE06 elastic band in our DFT code (258 atoms): 104 s on one H100.", "HSE06 single point with a search for lower states in our DFT code, 3 runs (258 atoms): 32 to 33 s each on one H100.", "HISS single point with a search for lower states in our DFT code, 3 runs (258 atoms): 48 s each on one H100.", "HISS single point with a search for lower states in our DFT code (255 atoms): 512 s on 32 vCPUs (AMD EPYC).", "RPBE single point with a search for lower states in our DFT code, 3 runs (258 atoms): 10 s each on one H100.", "RPBE single point with a search for lower states in our DFT code (255 atoms): 220 s on 16 vCPUs (Intel Xeon).", "r²SCAN+rVV10 single point with a search for lower states in our DFT code, 3 runs (258 atoms): 11 s each on one H100.", "r²SCAN+rVV10 single point with a search for lower states in our DFT code (255 atoms): 202 s on 16 vCPUs (Intel Xeon).", "r²SCAN displacements of hydrogen in our DFT code, 3 runs (258 atoms): 129 to 249 s each on 16 vCPUs (AMD EPYC, AMD EPYC 9755, Intel Xeon)."]}